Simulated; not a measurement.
{"formula": "LaScTe3", "space_group": "Pnma", "property": "electric field gradients and quadrupole couplings", "method": {"name": "r²SCAN+rVV10", "program": "dft", "known_error": "In our tests on 74 crystals, 83 quadrupole couplings of various elements lay typically 10% from the measured ones, and within 25% four times in five, though small ones can be far off."}, "notes": ["The gradients are for atoms at rest. Vzz is the tensor's principal value of largest size. A coupling is the size of eQVzz/h, for the isotope's tabulated quadrupole moment Q (Stone, IAEA, INDC(NDS)-0833, 2021). A site's number counts its element's sites in the structure's order.", "Spin–orbit coupling is left out, which can move the gradients at and beside Te. In our tests it moved some heavy elements' by next to nothing, and Bi's in Bi₂Se₃ by over half."], "caution": "Some of these results are doubtful; see the notes after them.", "values": {"sites": {"La": {"Vzz_1e21_V_per_m2": 2.84, "asymmetry": 0.89, "isotope": "139La", "quadrupole_coupling_size_MHz": 14.2, "highest_NQR_line_MHz": 2.78}, "Sc": {"Vzz_1e21_V_per_m2": -1.29, "asymmetry": 0.38, "Vzz_axis": "towards a neighbouring Te", "isotope": "45Sc", "quadrupole_coupling_size_MHz": 6.84, "highest_NQR_line_MHz": 1.44}, "Te1": {"Vzz_1e21_V_per_m2": 10.6, "asymmetry": 0.86}, "Te2": {"Vzz_1e21_V_per_m2": -8.87, "asymmetry": 0.0}, "Te3": {"Vzz_1e21_V_per_m2": 3.13, "asymmetry": 0.93}}}, "structure": {"cell": {"a": 9.095, "b": 4.366, "c": 15.2}, "sites": [["La", "4c", 0.0909, 0.25, 0.1729], ["Sc", "4c", 0.3429, 0.25, 0.9503], ["Te", "4c", 0.1888, 0.25, 0.7866], ["Te", "4c", 0.3452, 0.25, 0.5126], ["Te", "4c", 0.4772, 0.25, 0.1184]], "relaxed_in": "r²SCAN+rVV10", "starting_structure": "a calculated one from the Alexandria database"}, "ground_state": {"method": "r²SCAN+rVV10", "program": "dft", "energy_above_hull_meV_per_atom": 28, "magnetic_order": "none"}, "notes_on_the_results": {"notes": ["Where the asymmetry is near 1, Vzz's sign and axis say little.", "The remaining notes are on the crystal's structure and ground state.", "Another structure of this formula, one built by analogy with a form of LaScO₃, in space group Pnma too but with its atoms arranged differently, lies 26 meV per atom below the crystal.", "In r²SCAN+rVV10, a gap as narrow as this crystal's is often half the real one, or less.", "Spin–orbit coupling takes the ground state's density of states at the Fermi level from 0.00 to 0.03 per eV per atom."]}, "run_times": {"this_property": ["r²SCAN+rVV10 single point with electric field gradients (20 atoms, 72 k-points): 17 s on 16 vCPUs (AMD EPYC)."]}}